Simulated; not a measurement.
{"step": "SiBrCl2* → SiBrCl* + Cl*", "face": "tetragonal MoSi₂(112)", "about": "Part of a network of reactions for the thermal atomic layer deposition of MoSi2 on itself. The slab was cut from the crystal at rev-vdW-DF2's lattice (a = 3.215, c = 7.867 Å), and is 8.3 Å thick, with its lowest 57% of atoms held and Si outermost. In rev-vdW-DF2 it had the lowest surface energy of 19 endings of 9 low-index faces that aren't polar, each in its smallest cell, at chemical potentials midway between those of the film's equilibria with its two neighbouring solids. In rev-vdW-DF2's tests of this slab with Cl, CO and an adatom, a finer k-mesh than the energies' moved an energy of adsorption by up to 0.02 eV (1.8%), a wider cell (where the site was the same) by 0.03 eV (2.3%), and more held layers by 0.09 eV (7.4%), where the percentages are of those energies' mean size. Its outer atoms shift off their symmetric places, in patterns that lie within 0.02 eV a cell of one another. The film is taken to be this form of the crystal, though it may grow in another, or be amorphous.", "method": "Plane-wave PAW DFT in our DFT code. rev-vdW-DF2 made the structures and vibrations, from starts that learned potentials proposed, and r²SCAN+rVV10, optB88-vdW and RPBE are single points on those structures. optB88-vdW is close kin to rev-vdW-DF2, so their agreement shows little, and RPBE has no dispersion, so it binds large fragments too weakly. A star marks what is adsorbed. Each fragment is alone in its cell on a clean face, where a film that grows is crowded and rough. Energies are electronic, with no zero-point energy unless they say so. The slab is Mo24Si60, with its lowest 48 atoms held, in a cell of 1.24 nm² by 25 Å, with a dipole correction. Its k-mesh is 2×2 shifted for structures and 3×3 for energies, which are extrapolated from a Gaussian smearing of 0.2 eV. Each energy had a search for lower electronic states. rev-vdW-DF2's also tested for a magnet, and the other methods have spin only where it found one. Wavenumbers are with the slab held still, so by the reduced mass the stretch of a bond to one of its atoms is too low, by up to about half where that atom is much the lighter. Reactants and products are each at their lowest found, and apart, from runs that aren't among those timed here. Atoms count as bonded within 1.22 times the sum of their covalent radii plus 0.1 Å, and hollows of different stacking aren't told apart.", "search": "The learned potential PET-MAD began 18 scans and 40 guesses with the bonds half made, and refined the lowest, which it also tried at 24 other places. Another learned potential climbed from 32 copies of the lowest tops. DFT tried 2 of the lowest paths, and a lower one may exist. Moves between sites and conformers are taken to be faster than the step. One calculator jumped between all these structures, which is the likely cause of any warning on its trajectory's energy.", "known_errors": ["Against 15 barriers of small molecules on Ru, Rh, Ir and NiAl, derived from measurements (three are those of functionals that match molecular beams, one of them RPBE), the mean absolute error was 0.41 eV (46% of the mean size) in rev-vdW-DF2, 0.50 (55%) in r²SCAN+rVV10, 0.35 (39%) in optB88-vdW and 0.16 (18%) in RPBE. On average rev-vdW-DF2 put the 7 from the gas 0.56 eV (77%) too low, the 5 splittings on the surface 0.29 eV (31%) too low and the 3 recombinations 0.28 eV (22%) too high. In rev-vdW-DF2, 29 differences between them of over 0.2 eV (0.87 on average) were 58% off, and 86% had the right sign. So rev-vdW-DF2 missed our pass mark (0.2 eV and 25%, with differences under 50% off and 85% right in sign). RPBE met it. Trends between faces are barely tested. No measured case had a halogen, a precursor or a large ligand, or was on Mo or a silicide.", "A random 162 steps were searched again on PET-MAD alone, about three times as hard and from another seed. In rev-vdW-DF2 its top was over 0.1 eV lower (about 14% of a typical barrier) in 24, and that much higher in 11. Only 10 of the lower ones were converged saddles that lead to the products, and those were at most 0.5 eV lower.", "As a test of the program alone, VASP made r²SCAN+rVV10 single points on the same structures for 1099 steps of smaller fragments without spin. Its barriers differed from our DFT code's by a mean 0.004 eV (0.6% of their mean size), and by at most 0.03."], "outcome": "The top is a saddle that was converged on DFT's forces, with a negative curvature along its mode. DFT relaxations from its two sides gave the structures before and after it. Those could stop at 0.05 eV/Å, so either may be a shelf and no true minimum. The saddle's mode hardly changes the reacting Cl–Si distance, so it's mainly another motion, such as a turn, a slide or an approach to the slab.", "top_above_the_reactants_eV": {"rev-vdW-DF2": 0.16, "r²SCAN+rVV10": 0.23, "optB88-vdW": 0.28, "RPBE": 0.54, "range": "0.38 eV, 126% of their mean size (0.12 eV without RPBE)"}, "reaction_energy_eV": {"rev-vdW-DF2": -0.34, "r²SCAN+rVV10": -0.37, "optB88-vdW": -0.28, "RPBE": -0.16, "range": "0.21 eV, 73% of their mean size (0.09 eV without RPBE)", "signs": "agree"}, "rates": {"about": "By transition-state theory, at kT/h over the highest in free energy of the top and the two sides, with no tunnelling, diffusion or count of equivalent paths. Where two fragments meet, a constant is per site, and is to be multiplied by both coverages. The adsorbate's atoms vibrate harmonically on a rigid slab, with imaginary modes and those under 50 cm⁻¹ raised to that, which understates the entropy of what is loosely bound.", "°C": [200, 300, 400], "forward": {"rev-vdW-DF2_zero_point_change_to_the_top_eV": -0.02, "rev-vdW-DF2_prefactor_over_the_top_at_300_°C_per_s": "1.0e+12", "log10_rate_constant_per_s": {"rev-vdW-DF2": [10.4, 10.7, 10.9], "r²SCAN+rVV10": [9.7, 10.1, 10.4], "optB88-vdW": [9.1, 9.7, 10.0], "RPBE": [6.5, 7.4, 8.1], "range": [3.9, 3.3, 2.8], "range_without_RPBE": [1.3, 1.0, 0.9]}}, "backward": {"rev-vdW-DF2_zero_point_change_to_the_top_eV": 0.0, "rev-vdW-DF2_prefactor_over_the_top_at_300_°C_per_s": "9.4e+11", "log10_rate_constant_per_s": {"rev-vdW-DF2": [6.6, 7.5, 8.2], "r²SCAN+rVV10": [5.6, 6.7, 7.5], "optB88-vdW": [6.0, 7.1, 7.8], "RPBE": [4.6, 5.9, 6.8], "range": [2.0, 1.6, 1.4], "range_without_RPBE": [1.0, 0.8, 0.7]}}}, "in_rev-vdW-DF2": {"apart": {"SiBrCl2*": "Si to 1 Si", "Cl*": "Cl to 1 Si", "SiBrCl*": "Si to 1 Mo and 1 Si"}, "along_the_path": {"before": {"eV_against_the_top_on_the_structures_mesh": -0.02, "parting_Cl1–Si2_Å": 2.15, "bonded": "Si to 1 Mo and 2 Si; Br to 1 Si"}, "top": {"eV_against_the_top_on_the_structures_mesh": 0.0, "parting_Cl1–Si2_Å": 2.22, "bonded": "Cl to 1 Si; Si to 1 Mo and 1 Si"}, "after": {"eV_against_the_top_on_the_structures_mesh": -0.45, "parting_Cl1–Si2_Å": 3.32, "bonded": "Cl to 1 Si; Si to 1 Mo and 1 Si"}}, "at_the_top": {"bonds_to_the_slab_Å": {"Cl1–Si(s)": [2.54], "Si2–Mo(s)": [2.48], "Si2–Si(s)": [2.79]}, "own_bonds_Å": {"Cl1–Si2": 2.22, "Si2–Cl3": 2.09, "Si2–Br4": 2.34}, "bader_charge_e": -0.44, "bader_charges_e": {"Cl1": -0.68, "Si2": 1.55, "Cl3": -0.73, "Br4": -0.58}, "work_function_eV": {"clean": 4.58, "with_it": 4.73}, "d_band_centre_of_the_bonded_atoms_when_clean_eV": -0.28, "largest_move_of_a_slab_atom_Å": 0.32, "wavenumbers_cm-1": "6i 45 49 82 112 132 146 165 219 337 373 485", "structure_Å": "Cl1 0.00 0.00 2.44; Si2 -1.69 -1.03 1.43; Cl3 -3.27 -0.11 2.44; Br4 -1.67 -3.07 2.59; Si(s) 0.64 0.19 -0.02; Mo(s) -1.45 -1.16 -1.03; Si(s) -2.75 -3.10 -0.11"}}, "run_times": ["a search for a fragment's poses with the learned potential PET-MAD (88 atoms): 619 s on 16 vCPUs (AMD EPYC).", "a search for a step's saddles with the learned potential PET-MAD (88 atoms): 973 s on 16 vCPUs (AMD EPYC).", "rev-vdW-DF2 search for a saddle and its ends in our DFT code, with the learned potential PET-MAD choosing the steps (88 atoms): 435 s on 16 vCPUs (AMD EPYC).", "rev-vdW-DF2 relaxation of a slab in our DFT code (84 atoms): 23 s on 16 vCPUs (AMD EPYC).", "rev-vdW-DF2 single point on a slab in our DFT code, with a search for lower electronic states, 3 runs (84 to 88 atoms): 16 to 239 s each on 16 vCPUs (AMD EPYC).", "r²SCAN+rVV10 single point on a slab in our DFT code, with a search for lower electronic states, 2 runs (84 to 88 atoms): 92 to 148 s each on 16 vCPUs (AMD EPYC).", "optB88-vdW single point on a slab in our DFT code, with a search for lower electronic states, 2 runs (84 to 88 atoms): 29 to 40 s each on 16 vCPUs (AMD EPYC).", "RPBE single point on a slab in our DFT code, with a search for lower electronic states, 2 runs (84 to 88 atoms): 37 to 41 s each on 16 vCPUs (AMD EPYC).", "searches for saddles and their ends with a learned potential, and not DFT (88 atoms): 18 s on one shared H100.", "rev-vdW-DF2 force constants of an adsorbate by finite differences in our DFT code (88 atoms): 349 s on 16 vCPUs (AMD EPYC)."]}